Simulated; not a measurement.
{"formula": "Ni3Al", "space_group": "Pm-3m", "property": "relaxed structure and ground state", "method": {"name": "PBE", "program": "dft", "in_general": "The crystal is relaxed with density functional theory in a plane-wave PAW code, using PBE, a GGA functional, with spin. DFT starts from a learned potential's guess (PET-MAD or PET-OMat) where that lies near the starting structure, and from the starting structure too where the guess goes far. A few collinear magnetic orders are tried wherever a moment survives, and the relaxation keeps the starting symmetry unless such an order lowers it. All this is at 0 K, for perfectly ordered crystals, without zero-point energy, spin–orbit coupling, a Hubbard U or long-range dispersion forces."}, "caution": "Some of these results are doubtful; see the notes after them.", "structure": {"cell": {"a": 3.567}, "sites": [["Ni", "3c", 0, 0.5, 0.5], ["Al", "1a", 0, 0, 0]], "relaxed_in": "PBE", "starting_structure": "a calculated one from the Materials Project", "before_relaxation": {"space_group": "Pm-3m", "cell": {"a": 3.523}, "sites": [["Ni", "3c", 0, 0.5, 0.5], ["Al", "1a", 0, 0, 0]]}}, "values": {"volume_Å3_per_atom": 11.34, "density_g_per_cm3": 7.43, "formation_energy_eV_per_atom": -0.431, "band_gap_eV": 0.0, "magnetic_order": "ferromagnetic", "net_spin_moment_μB_per_formula_unit": 0.74, "largest_atomic_spin_moment_μB": 0.28}, "notes_on_the_results": {"notes": ["Relaxed Ni₃Al: space group Pm-3m, 4 atoms in the primitive cell, 11.34 Å³ per atom, 7.43 g/cm³", "Neighbours: Ni has 8 Ni at 2.52 Å and 4 Al at 2.52 Å [cuboctahedron]. Al has 12 Ni at 2.52 Å [cuboctahedron]. The shortest Al–Al distance is 3.57 Å.", "Formation energy: −0.431 eV per atom, from ferromagnetic fcc Ni (space group Fm-3m) and fcc Al (space group Fm-3m).", "Magnetism: ferromagnetic, with a net moment of 0.74 μB per formula unit (μ₀M = 0.191 T). The moments within atomic spheres, whose radii are about 0.4 of each atom's shortest bond and so grow with it, are Ni 0.28 μB. DFT often gives a metal weak moments that the real one lacks, so these may not be real.", "This is the lowest state found from seven collinear starts. On the structure relaxed from parallel spins, rougher runs with fewer k-points give the states these energies in meV per Ni: parallel, 0; no moments, +7.9. With each relaxed and with the full k-points, the best other state lies 7.3 meV per Ni higher.", "Band gap (PBE): none, so it is a metal. The density of states at the Fermi level, averaged over about 0.1 eV, is 0.81 per eV per atom. Its spin polarisation is 63%, in favour of the minority spin."]}, "run_times": {"this_calculation": ["PBE single point, 9 runs: from 1 s (4 atoms, 686 k-points, light settings) to 24 s (8 atoms, 432 k-points, spin-polarised, light settings) on 4 vCPUs, summing to 80 s.", "PBE relaxation, 3 runs (4 atoms): from 8 s (864 k-points, spin-polarised, 5 steps) to 46 s (4,394 k-points, spin-polarised, 4 steps) on 4 vCPUs, summing to 73 s.", "PBE single point with band energies (4 atoms, 4,394 k-points, bands at 176 k-points, spin-polarised): 20 s on 4 vCPUs (Intel Xeon).", "Together these used 12 vCPU-minutes."]}}